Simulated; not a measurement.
{"formula": "GdCuW2O8", "space_group": "P-1", "property": "orbital make-up of the electronic states", "method": {"name": "r²SCAN, with Löwdin's projections of the states", "program": "our DFT code", "known_error": "In our tests on 61 crystals, our DFT code and VASP agreed within 0.05 eV on a centre and 1 point on a share nine times in ten, but another choice of orbitals often changes a share by 10 to 60% of itself, and typically moves a centre by 0.1 eV, or by 0.3 for an early metal's d and 0.7 for a metal's p."}, "notes": ["Our DFT code projects the states on free atoms' orbitals, made orthogonal by Löwdin's method, and our own script averages over energy, so counts and shares are approximate.", "A shell's centre is the mean energy of the middle 80% of its filled states, over all its element's atoms, and its marks are the means around their 10% and 90% points. Its count includes its share of the bonds, so a formally empty shell has one too.", "What a shell has below the lowest energy that is counted, as in the 2s bands of N, O and F, is left out, so its count can be short.", "r²SCAN puts Gd's filled 4f states about 3 eV too high, and its empty ones too low.", "Energies are from the valence-band top, and states are counted down to −12 eV. A shell may have gaps between its marks, so its centre is a mean and needn't be a level. Weight in a distant band can pull a mark far out, and the centre too.", "The shares of the highest filled and the lowest empty state are means over any states that are degenerate with them. Those within 0.3 eV can differ, since a flatter band nearby can outweigh that state.", "The rest of the states lies in shells that aren't named, such as most elements' outer s, or in no orbital, as between the atoms. Most metals' empty p shells aren't projected on, so their neighbours' counts and shares take in part of that weight.", "The d shell of Gd is wide enough to take in part of the neighbours' states, so its weight in the filled states can be too high.", "These states are calculated without spin–orbit coupling, which would split Gd 4f and W 5d.", "The remaining notes are on the crystal's structure and ground state.", "r²SCAN binds monovalent Cu in oxides too weakly against divalent Cu and the metal, by about 0.1 eV for each Cu atom in our test against measurement. So it makes Cu₂O unstable against CuO and Cu, though the real one is stable.", "The gap in r²SCAN is typically 20 to 30% too narrow, by our tests.", "r²SCAN can choose the wrong magnetic order, or give one to a crystal that really has none."], "caution": "The crystal's structure or ground state is in some doubt; see the notes after the results.", "values": {"filled_shells": {"Gd 5d": {"electrons_per_atom": 1.1, "centre_eV": -5.21, "lower_mark_eV": -7.2, "upper_mark_eV": -3.0}, "Gd 4f": {"electrons_per_atom": 7.1, "centre_eV": -4.42, "lower_mark_eV": -4.9, "upper_mark_eV": -3.9}, "Cu 3d": {"electrons_per_atom": 9.7, "centre_eV": -0.65, "lower_mark_eV": -2.8, "upper_mark_eV": -0.1}, "W 5d": {"electrons_per_atom": 3.1, "centre_eV": -6.17, "lower_mark_eV": -7.5, "upper_mark_eV": -3.7}, "O 2p": {"electrons_per_atom": 4.8, "centre_eV": -4.58, "lower_mark_eV": -7.0, "upper_mark_eV": -2.8}}, "shares_within_0.3_eV_of_the_valence_band_top_percent": {"Cu 3d": 78, "O 2p": 15, "W 5d": 3, "Gd 5d": 1, "the rest": 3}, "shares_within_0.3_eV_of_the_conduction_band_bottom_percent": {"W 5d": 62, "O 2p": 23, "Gd 5d": 4, "Cu 3d": 4, "Gd 4f": 3, "the rest": 4}, "shares_of_the_highest_filled_state_percent": {"Cu 3d": 74, "O 2p": 19, "W 5d": 4, "the rest": 2}, "shares_of_the_lowest_empty_state_percent": {"W 5d": 59, "O 2p": 21, "Gd 5d": 6, "Gd 4f": 5, "Cu 3d": 5, "the rest": 4}, "other_spins_edge_below_the_valence_band_top_eV": 0.0, "other_spins_edge_above_the_conduction_band_bottom_eV": 0.01, "top_and_bottom_have_opposite_spins": true}, "structure": {"cell": {"a": 7.018, "b": 7.282, "c": 7.394, "alpha": 114.45, "beta": 115.82, "gamma": 90.59}, "sites": [["Gd", "2i", 0.1767, 0.2849, 0.4512], ["Cu", "2i", 0.2735, 0.6835, 0.0588], ["W", "2i", 0.2521, 0.2957, 0.0189], ["W", "2i", 0.3524, 0.8926, 0.7055], ["O", "2i", 0.0304, 0.3072, 0.0822], ["O", "2i", 0.1363, 0.9845, 0.8017], ["O", "2i", 0.172, 0.3351, 0.7756], ["O", "2i", 0.1807, 0.6349, 0.558], ["O", "2i", 0.2868, 0.9821, 0.504], ["O", "2i", 0.3842, 0.1827, 0.2616], ["O", "2i", 0.4489, 0.5432, 0.2419], ["O", "2i", 0.4845, 0.8288, 0.0171]], "relaxed_in": "r²SCAN", "starting_structure": "a measured one from the Crystallography Open Database"}, "ground_state": {"method": "r²SCAN", "program": "our DFT code", "energy_above_hull_meV_per_atom": 21, "magnetic_order": "ferromagnetic", "kind_of_order_is_decided_in_this_method": false}, "notes_on_the_results": {"notes": ["The remaining notes are on the crystal's structure and ground state.", "The magnetic order is undecided, since the lowest states are too close to rank with confidence."]}, "run_times": {"this_property": ["Our DFT code, r²SCAN single point with density of states (24 atoms, 80 k-points, 810-point k-mesh for the density of states, spin-polarised): 18 min on 16 vCPUs (AMD EPYC)."]}}